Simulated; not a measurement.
{"formula": "ZrAs2", "space_group": "Pnma", "property": "electron–phonon coupling and superconductivity", "method": {"name": "Harmonic phonons and their coupling to the electrons by linear response in r²SCAN, without spin–orbit coupling, and then the isotropic Eliashberg equations, with an assumed μ* of 0.13, the conventional value (arXiv:cond-mat/9604124), which we take at the phonons' root mean square energy", "program": "dft", "known_error": "In our tests on 39 superconductors it gave 0.3 to 5.5 times the measured transition temperature, and typically 1.3 times, on 20 its λ was typically 1.5 times the value inferred from experiment, and a few metals that hardly superconduct, or don't, got transitions of up to 12 K."}, "notes": ["The mesh of phonons stands for a supercell 11 Å wide. The electrons' smearing of 0.4 eV, with which the phonons were calculated, can hide a weak charge-density wave. For the sums over the Fermi surface, the phonons and their coupling were interpolated onto a much denser mesh.", "A transition temperature of zero means that none was found down to 0.1 K."], "caution": "The crystal's structure or ground state is in some doubt; see the notes after the results.", "structure": {"cell": {"a": 6.831, "b": 3.714, "c": 9.087}, "sites": [["Zr", "4c", 0.225, 0.25, 0.1612], ["As", "4c", 0.0844, 0.25, 0.8514], ["As", "4c", 0.1179, 0.25, 0.458]], "relaxed_in": "r²SCAN", "starting_structure": "a measured one from the Crystallography Open Database"}, "values": {"electron_phonon_coupling_lambda": 0.15, "lambda_by_the_element_that_moves": {"Zr": 0.05, "As": 0.1}, "three_lowest_branches_share_of_lambda_percent": 10, "most_strongly_coupled_share_of_the_zone_that_gives_half_of_lambda_percent": 21, "superconducting_temperature_K": 0.0, "superconducting_temperature_at_other_mu_star_K": {"0.10": 0, "0.16": 0}, "superconducting_temperature_anisotropic_K": 0.0, "sommerfeld_coefficient_with_phonon_enhancement_mJ_per_K2_per_mol_of_formula_units": 0.94, "states_of_both_spins_at_fermi_level_per_eV_per_atom": 0.12, "plasma_energy_eV": 1.8, "root_mean_square_fermi_speed_1e6_m_per_s": 0.45, "coupling_weighted_logarithmic_mean_phonon_energy_meV": 19, "coupling_weighted_root_mean_square_phonon_energy_meV": 21, "lambda_times_mean_square_phonon_energy_meV2": 66, "phonon_energy_below_which_half_of_lambda_lies_meV": 21, "highest_phonon_energy_meV": 33}, "ground_state": {"method": "r²SCAN", "program": "dft", "energy_above_hull_meV_per_atom": 0, "magnetic_order": "none"}, "notes_on_the_results": {"notes": ["With an eighth of the points on the mesh for the Fermi surface, λ comes out 1% lower. The full mesh's density of states is within 3% of the converged one. The phonons' own mesh wasn't refined. At q = (0, 0, 0.5), q = (0, 0.5, 0), q = (0, 0.5, 0.5), q = (0.5, 0, 0), q = (0.5, 0.5, 0) and q = (0.5, 0.5, 0.5) in the reciprocal axes of the cell that is given, where a distortion would double the primitive cell, the phonons are merely interpolated, so an instability there could be missed.", "The remaining notes are on the crystal's structure and ground state.", "Learned potentials relaxed some other structures of this formula and put them higher, and DFT didn't calculate them, so one may still be lower."]}, "run_times": {"this_property": ["r²SCAN single point, 2 runs (12 atoms): 8 s (40 k-points) and 17 s (396 k-points) on 4 vCPUs (Intel Xeon 6975P-C).", "r²SCAN relaxation (12 atoms, 168 k-points, 3 steps): 13 s on 4 vCPUs (Intel Xeon 6975P-C).", "r²SCAN DFPT electron–phonon coupling with its ground state, Boltzmann resistivity and Eliashberg equations (12 atoms, 162 k-points, 6-point q-mesh, 3,072-point fine k- and q-mesh): 46 min on 60 vCPUs (Intel Xeon).", "Together these used 46 vCPU-hours."]}}